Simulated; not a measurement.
{"formula": "ZnMnSiO4", "space_group": "Cmcm", "property": "dielectric response", "method": {"name": "r²SCAN+U (U = 1.7 eV on Mn) finite displacements for the vibrations and the Born charges, by forces and Berry phases, and HSE06 perturbation theory for the electronic permittivity, at 0 K, in its magnetic order", "program": "dft", "known_error": "In our tests of this method on magnetic insulators in which HSE06 gave a value, most of them with a U, the electronic permittivity was typically 5% from the measured one (12 crystals, whose mean errors reached 10%), and the static one typically 7% (15, many measured at room temperature, whose mean errors reached 21%)."}, "notes": ["Perturbation theory here doesn't take r²SCAN with spin, so the electronic permittivity is HSE06's, on the same structure.", "The indices and the reflectance, at normal incidence, hold well below the gap and above the vibrations, and the polarisability is by Clausius and Mossotti's relation. A single permittivity is a mean over directions, and the single index and the reflectance follow from the mean electronic permittivity. The principal indices are listed lowest first, and the birefringence is their spread.", "Tensors have x along a and y in the plane of a and b, and a Born tensor is that of the atom at its site's listed position, with a row for each direction of the field. An element's sites are numbered in the structure's order.", "The listed frequencies are harmonic, at Γ and transverse, with each degenerate set given once. Stability away from Γ wasn't calculated.", "The remaining notes are on the crystal's structure and ground state.", "In our tests on oxides of divalent Mn or Ni, the gap in r²SCAN with a U was mostly too narrow, by up to 1.8 eV.", "r²SCAN+U can choose the wrong magnetic order, or give one to a crystal that really has none."], "values": {"static_permittivity": 11.2, "electronic_permittivity": 3.32, "ionic_permittivity": 7.87, "refractive_index": 1.82, "principal_refractive_indices": [1.798, 1.834, 1.834], "birefringence": 0.036, "reflectance_below_the_gap": 0.085, "electronic_polarisability_Å3_per_formula_unit": 7.99, "static_permittivity_tensor": [[16.9, 0, 0], [0, 8.61, 0], [0, 0, 8.09]], "electronic_permittivity_tensor": [[3.23, 0, 0], [0, 3.36, 0], [0, 0, 3.36]], "born_charges_e": [{"site": "Zn", "mean": 2.15, "tensor": [[1.9, 0, 0], [0, 2.23, 0], [0, 0, 2.32]]}, {"site": "Mn", "mean": 2.49, "tensor": [[2.63, 0, 0], [0, 2.54, 0.01], [0, -0.01, 2.28]]}, {"site": "Si", "mean": 3.13, "tensor": [[2.95, 0, 0], [0, 3.21, 0], [0, 0, 3.23]]}, {"site": "O1", "mean": -1.88, "tensor": [[-1.28, 0, 0], [0, -2.06, -0.26], [0, -0.36, -2.3]]}, {"site": "O2", "mean": -2.0, "tensor": [[-2.46, 0.22, 0], [0.26, -1.93, 0], [0, 0, -1.62]]}], "infrared_active_frequencies_cm-1": [115, 135, 177, 204, 220, 239, 274, 279, 281, 444, 459, 499, 513, 570, 812, 818, 914, 940], "permittivity_that_each_adds": [2.72, 0.09, 0.14, 1.05, 0.0, 0.05, 0.87, 1.25, 0.41, 0.09, 0.0, 0.25, 0.03, 0.24, 0.27, 0.04, 0.24, 0.14], "other_optical_frequencies_cm-1": [80, 93, 147, 156, 192, 227, 247, 256, 308, 332, 374, 387, 441, 477, 482, 526, 598, 800, 830, 913, 939], "highest_polar_longitudinal_frequency_cm-1": 1020}, "structure": {"cell": {"a": 5.738, "b": 8.728, "c": 6.126}, "sites": [["Zn", "4c", 0, 0.3364, 0.25], ["Mn", "4a", 0, 0, 0], ["Si", "4c", 0, 0.6446, 0.25], ["O", "8f", 0, 0.2467, 0.5349], ["O", "8g", 0.2237, 0.5247, 0.25]], "relaxed_in": "r²SCAN+U (U = 1.7 eV on Mn)", "starting_structure": "a calculated one from the Alexandria database"}, "ground_state": {"method": "r²SCAN+U", "program": "dft", "energy_above_hull_meV_per_atom": 28, "magnetic_order": "antiferromagnetic"}, "notes_on_the_results": {"notes": ["Of the 7.87 that the ions add to the mean permittivity, 2.72 comes from the vibration at 115 cm⁻¹ (kinetic energy 59% Zn and 31% O), 1.25 from that at 279 cm⁻¹ (41% O, 26% Mn, 19% Zn and 14% Si) and 1.05 from that at 204 cm⁻¹ (60% Mn and 31% O). The polar vibrations' mean frequency, weighted by what each adds and taken over inverse squares, is 169 cm⁻¹.", "The lowest optical vibration's kinetic energy is 63% Zn, 24% O and 13% Si, and the highest one's 66% O and 33% Si.", "The structure's symmetry forbids piezoelectricity.", "For comparison, the crystal was relaxed again and calculated wholly in PBEsol, with a U of 3.9 eV on Mn. Its volume there is 0.1% larger. Its gap on the k-mesh is then 1.96 eV. That gives a mean electronic permittivity of 3.75 and a static one of 11.8, with the lowest vibration at 77 cm⁻¹. That relaxation, and any run in PBEsol with phonons or Berry phases, count in this record's times, but not in its values."]}, "run_times": {"this_property": ["r²SCAN+U finite-difference Γ-point phonons with their ground state (14 atoms, 90 k-points, spin-polarised): 99 s on 16 vCPUs (AMD EPYC).", "r²SCAN+U single point with Berry-phase polarisation, 17 runs (14 atoms, 180 k-points, spin-polarised): 7 to 40 s each on 16 vCPUs, summing to 4.9 min.", "HSE06 single point (14 atoms, 36 k-points, spin-polarised): 13 s on 16 vCPUs (AMD EPYC).", "HSE06 DFPT permittivity and Born charges with their ground state (14 atoms, 36 k-points, further k-points of its own for the field's response, spin-polarised): 4.1 min on 16 vCPUs (AMD EPYC).", "PBEsol+U single point (14 atoms, 60 k-points, spin-polarised): 23 s on 4 vCPUs (Intel Xeon).", "PBEsol+U single point (14 atoms, 294 k-points, spin-polarised): 8 s on 16 vCPUs (AMD EPYC).", "PBEsol+U relaxation (14 atoms, 60 k-points, spin-polarised, 6 steps): 10 s on 16 vCPUs (Intel Xeon).", "PBEsol+U single point with band energies, 2 runs (14 atoms, 294 k-points, spin-polarised): 11 s (bands at 10 k-points) and 12 s (bands at 130 k-points) on 16 vCPUs (AMD EPYC).", "PBEsol+U DFPT Γ-point phonons, permittivity and Born charges with their ground state (14 atoms, 90 k-points, further k-points of its own for the field's response, spin-polarised): 68 s on 16 vCPUs (AMD EPYC).", "Together these used 3.4 vCPU-hours."]}}